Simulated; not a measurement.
{"material": "amorphous Si₂₈Ge₂₀Sb₁₈Se₃₄", "family": "selector and phase-change alloys", "design": {"base": "Se", "second": "Sb", "second_percent": 18, "third": "Ge", "third_percent": 20, "fourth": "Si", "fourth_percent": 28}, "nominal_atomic_percent": {"Ge": 20.0, "Sb": 18.0, "Se": 34.0, "Si": 28.0}, "method": "One cell of this glass, which learned potentials quenched from the melt and DFT then relaxed. One cell's values scatter about the glass's. The melts were cooled under a load, which was chosen to bring six trial glasses near their measured densities. So fast a quench leaves more disorder than a real glass has, and the composition may really crystallise or unmix. The cells were relaxed in r²SCAN+rVV10 at one k-point, without spin, first by VASP and then more tightly by our DFT code, which moved this cell's atoms by up to 0.05 Å. The density, the neighbours, the spectrum and HSE06's levels are our DFT code's, of the cells as it left them. The moduli, the formation energy and any dielectric constant are VASP's, of the cells as VASP had left them. A cell counts as relaxed if no force is over 0.15 eV/Å. A learned potential proposes how the ions follow a strain or a field, and directions in which it slides are pinned. That can leave one cell's modulus a fifth too high. The moduli are Voigt's averages, an upper bound. Neighbours are counted within 0.4 Å of the sum of their covalent radii but not across four-membered rings, and their means are over the atoms. The mean bond length averages each kind of bond's median. The formation energy is from the elements' crystals and molecules, whose runs had their own cutoff and k-meshes, with no correction. The electrons' responses are plain r²SCAN's. The spectrum is our DFT code's, of independent electrons on a 2×2×2 mesh, with the empty bands raised by HSE06's shift. Tauc's line is fitted where α is 100,000 to 400,000 per cm. The index is at 1550 nm, from that spectrum alone. The index leaves out the defects' absorption, below the Tauc gap or under 0.25 eV in r²SCAN. From that cut up to the foot of the range of Tauc's fit, or to 0.2 eV above the cut if that is higher, ε₂ is capped by a curve of Tauc's form, (1 − cut/E)², which is scaled to meet the spectrum there, so that ε₂ falls to zero with no step. That shape is a choice. The cut, and the share of ε₂ that the cap keeps, are the whole glass's. A nearly gapless cell's index can be a fifth from the others'.", "check_against_measurements": {"summary": "Against measurements on chalcogenide films and glasses, this method's mean error, and its root-mean-square error in a change, were: density 3% low and 4% (32 cases, and 1 with no value); Young's modulus 14% low and 20% (32 cases); index 7% high and 11% (18 cases); dielectric constant κ 4% high and 24% (8 cases, and 2 with no value); Tauc gap 22% low and 29% (27 cases). Over amorphous materials of all sorts, they were 1% high and 2% for 50 bond lengths, and 1% high and 13% for 53 coordination numbers. Between like materials the Tauc gap did no better than predicting no change. There were too few cases to judge dielectric constant κ. No formation energy or thermal conductivity was compared. The check didn't have the cap on the spectrum, or our DFT code's relaxation, spectra and levels, so the errors with those are untested.", "properties": {"density": {"bar": "met", "least_change_taken_as_resolved": "10%"}, "Young's modulus": {"bar": "missed, with an error in a change of 20%, against a bar of 13% and 44% for predicting no change", "least_change_taken_as_resolved": "22%"}, "refractive index": {"bar": "missed, with an error in a change of 11%, against a bar of 3.5% and 22% for predicting no change", "least_change_taken_as_resolved": "13%"}, "mean bond length": {"bar": "missed, with an error in a change of 2.7% among films, against a bar of 2% and 22% for predicting no change", "least_change_taken_as_resolved": "4%"}, "mean coordination number": {"bar": "missed, with an error in a change of 13% (15% among films), against a bar of 10% and 69% for predicting no change", "least_change_taken_as_resolved": "17%"}}, "failed": {"Tauc gap, between like materials": "an error in a change of 29%, against a bar of 9% and 24% for predicting no change"}}, "atoms_in_the_cell": {"Ge": 20, "Sb": 18, "Se": 34, "Si": 28}, "density_g_per_cm3": 4.374, "youngs_modulus_gpa": null, "mean_coordination": 3.22, "mean_bond_length_angstrom": 2.5, "formation_energy_ev_per_atom": -0.058, "refractive_index": 3.583, "tauc_gap_ev": 0.869, "bulk_modulus_gpa": null, "shear_modulus_gpa": null, "hse06_gap_between_levels_at_gamma_ev": 0.454, "failures": ["It gave no response to a field. As VASP had left it, its gap in r²SCAN is under 0.25 eV, which is too narrow for a finite field."], "structure_from_the_learned_potential": {"cubic_cell_side_angstrom": 13.973, "positions_angstrom": {"Ge": [[13.358, 4.317, 6.338], [2.656, 8.09, 2.056], [12.804, 11.553, 13.095], [10.101, 9.368, 0.914], [6.559, 12.128, 9.763], [5.826, 8.027, 6.159], [10.503, 13.639, 11.011], [9.813, 9.461, 11.153], [13.066, 10.501, 5.358], [2.341, 10.652, 10.55], [1.508, 9.982, 5.57], [4.555, 12.141, 4.644], [8.62, 10.383, 9.13], [13.024, 5.237, 12.313], [6.98, 7.95, 2.394], [13.653, 2.454, 4.436], [11.531, 7.8, 8.168], [4.894, 6.977, 1.524], [8.655, 4.114, 2.056], [13.123, 6.849, 6.546]], "Sb": [[10.869, 1.593, 12.999], [13.764, 9.835, 11.294], [10.998, 12.685, 2.428], [3.861, 13.682, 6.982], [8.638, 1.643, 0.943], [1.304, 8.066, 7.738], [6.159, 4.559, 1.033], [11.827, 7.654, 10.83], [5.844, 9.633, 12.324], [10.145, 11.372, 12.99], [13.224, 10.995, 1.669], [9.942, 10.226, 3.432], [0.836, 13.133, 2.714], [12.651, 11.61, 9.364], [12.615, 8.028, 4.167], [2.622, 10.843, 3.268], [0.884, 6.45, 3.304], [7.066, 2.86, 12.784]], "Se": [[4.473, 5.883, 11.845], [4.944, 10.655, 8.455], [2.535, 0.921, 5.051], [2.241, 8.42, 13.636], [6.412, 10.573, 5.064], [2.857, 1.567, 8.819], [3.042, 3.834, 3.102], [7.048, 13.756, 7.857], [1.953, 4.285, 6.769], [4.768, 0.793, 1.503], [12.023, 3.537, 2.868], [12.938, 1.038, 0.506], [7.491, 3.438, 8.928], [1.468, 6.56, 9.994], [0.666, 4.115, 13.937], [12.381, 0.653, 5.66], [7.465, 0.615, 4.215], [2.069, 13.28, 13.614], [7.656, 8.214, 8.458], [9.736, 3.657, 5.792], [10.519, 1.212, 8.668], [12.207, 8.315, 0.342], [8.121, 0.468, 11.224], [13.197, 3.739, 8.719], [8.162, 6.17, 10.948], [5.207, 3.081, 6.294], [13.853, 1.009, 10.982], [9.515, 7.375, 5.35], [3.923, 6.965, 4.798], [9.778, 11.156, 7.129], [1.59, 12.237, 6.688], [5.11, 13.291, 11.626], [6.76, 11.911, 1.507], [4.734, 5.993, 8.228]], "Si": [[3.197, 3.052, 5.226], [11.015, 3.459, 9.262], [11.849, 6.064, 0.311], [8.457, 7.692, 0.483], [11.793, 10.114, 7.426], [8.992, 4.622, 12.441], [3.01, 6.401, 6.75], [4.297, 9.324, 10.229], [7.416, 6.759, 4.572], [5.025, 2.82, 2.522], [13.388, 4.972, 1.663], [8.235, 1.261, 9.082], [1.17, 11.99, 8.912], [1.719, 0.039, 9.954], [8.032, 4.404, 4.359], [12.771, 12.808, 4.333], [3.683, 7.014, 10.028], [4.395, 7.697, 13.261], [9.321, 4.495, 7.906], [8.007, 8.135, 12.165], [9.572, 5.65, 0.488], [7.371, 10.263, 3.0], [13.911, 13.702, 12.882], [5.844, 13.395, 3.011], [2.933, 12.803, 11.538], [6.429, 2.667, 4.392], [9.36, 6.934, 7.603], [11.066, 3.832, 11.639]]}}, "structure_relaxed_by_dft": {"cubic_cell_side_angstrom": 13.927, "positions_angstrom": {"Ge": [[13.373, 4.227, 6.272], [2.562, 8.044, 2.06], [12.718, 11.537, 12.989], [10.063, 9.363, 0.879], [6.533, 11.996, 9.871], [5.803, 8.035, 6.178], [10.402, 13.652, 11.079], [9.715, 9.519, 10.996], [13.171, 10.377, 5.345], [2.282, 10.617, 10.588], [1.648, 9.833, 5.601], [4.603, 12.096, 4.59], [8.536, 10.425, 8.879], [13.147, 5.233, 12.263], [7.0, 7.945, 2.415], [13.563, 2.322, 4.39], [11.543, 7.711, 8.159], [4.894, 7.082, 1.518], [8.568, 4.187, 2.026], [13.106, 6.777, 6.477]], "Sb": [[10.822, 1.707, 12.953], [13.628, 9.82, 11.18], [11.014, 12.638, 2.506], [3.902, 13.714, 6.951], [8.576, 1.707, 0.877], [1.282, 7.991, 7.748], [6.051, 4.617, 1.027], [11.698, 7.643, 10.854], [5.798, 9.663, 12.224], [10.061, 11.343, 12.915], [13.195, 10.996, 1.61], [9.936, 10.161, 3.409], [0.929, 12.979, 2.738], [12.57, 11.601, 9.228], [12.53, 8.006, 4.107], [2.697, 10.675, 3.291], [0.843, 6.402, 3.413], [7.014, 2.876, 12.692]], "Se": [[4.419, 5.884, 11.871], [4.932, 10.612, 8.404], [2.497, 0.92, 5.033], [2.217, 8.529, 13.616], [6.489, 10.639, 5.108], [2.891, 1.528, 8.815], [2.955, 3.81, 3.077], [7.053, 13.604, 7.917], [1.957, 4.248, 6.794], [4.763, 0.805, 1.458], [11.919, 3.564, 2.932], [12.843, 1.052, 0.523], [7.418, 3.404, 8.886], [1.506, 6.385, 9.945], [0.74, 4.144, 0.093], [12.41, 0.582, 5.786], [7.428, 0.633, 4.211], [1.974, 13.299, 13.614], [7.635, 8.166, 8.33], [9.659, 3.561, 5.783], [10.447, 1.154, 8.723], [12.175, 8.255, 0.414], [7.997, 0.481, 11.298], [13.143, 3.72, 8.67], [8.095, 6.169, 10.859], [5.182, 3.063, 6.277], [13.789, 1.012, 10.906], [9.548, 7.285, 5.318], [3.948, 6.892, 4.743], [9.859, 11.121, 6.921], [1.693, 12.132, 6.649], [4.992, 13.33, 11.678], [6.848, 11.887, 1.479], [4.778, 5.979, 8.166]], "Si": [[3.165, 3.038, 5.207], [10.975, 3.418, 9.236], [11.834, 5.992, 0.27], [8.412, 7.706, 0.416], [11.809, 10.017, 7.343], [8.952, 4.635, 12.347], [3.02, 6.376, 6.708], [4.233, 9.293, 10.158], [7.401, 6.747, 4.606], [4.942, 2.822, 2.517], [13.318, 4.965, 1.726], [8.154, 1.232, 9.117], [1.173, 11.905, 8.857], [1.695, 0.005, 9.914], [7.995, 4.408, 4.356], [12.825, 12.71, 4.406], [3.683, 6.958, 9.985], [4.354, 7.755, 13.209], [9.281, 4.443, 7.888], [7.947, 8.168, 12.039], [9.532, 5.672, 0.442], [7.399, 10.262, 3.023], [13.8, 13.686, 12.827], [5.859, 13.364, 2.95], [2.863, 12.797, 11.578], [6.389, 2.676, 4.358], [9.355, 6.854, 7.568], [11.073, 3.933, 11.566]]}}, "structure_as_vasp_had_left_it": {"cubic_cell_side_angstrom": 13.928, "positions_angstrom": {"Ge": [[13.371, 4.225, 6.264], [2.557, 8.053, 2.051], [12.711, 11.541, 12.992], [10.06, 9.366, 0.89], [6.529, 12.002, 9.868], [5.807, 8.028, 6.187], [10.422, 13.646, 11.077], [9.715, 9.513, 11.005], [13.158, 10.387, 5.336], [2.289, 10.615, 10.581], [1.641, 9.844, 5.584], [4.593, 12.105, 4.588], [8.535, 10.428, 8.89], [13.168, 5.236, 12.263], [6.996, 7.938, 2.418], [13.557, 2.308, 4.385], [11.543, 7.712, 8.163], [4.889, 7.076, 1.515], [8.592, 4.18, 2.032], [13.1, 6.778, 6.469]], "Sb": [[10.836, 1.71, 12.954], [13.632, 9.823, 11.181], [10.986, 12.657, 2.503], [3.904, 13.714, 6.954], [8.59, 1.693, 0.883], [1.28, 8.003, 7.737], [6.069, 4.614, 1.021], [11.707, 7.638, 10.862], [5.795, 9.662, 12.225], [10.049, 11.349, 12.92], [13.183, 11.011, 1.622], [9.93, 10.169, 3.425], [0.903, 13.027, 2.737], [12.566, 11.612, 9.23], [12.514, 8.007, 4.095], [2.678, 10.704, 3.27], [0.844, 6.405, 3.417], [7.022, 2.862, 12.694]], "Se": [[4.417, 5.873, 11.856], [4.933, 10.598, 8.389], [2.502, 0.925, 5.03], [2.208, 8.508, 13.599], [6.471, 10.632, 5.109], [2.892, 1.533, 8.823], [2.966, 3.816, 3.076], [7.056, 13.61, 7.905], [1.962, 4.25, 6.788], [4.761, 0.805, 1.454], [11.914, 3.57, 2.931], [12.856, 1.05, 0.538], [7.421, 3.4, 8.896], [1.506, 6.388, 9.929], [0.749, 4.138, 0.105], [12.388, 0.59, 5.797], [7.436, 0.63, 4.202], [1.974, 13.252, 13.625], [7.631, 8.164, 8.346], [9.666, 3.562, 5.795], [10.453, 1.155, 8.723], [12.182, 8.262, 0.431], [8.007, 0.456, 11.293], [13.147, 3.719, 8.667], [8.091, 6.161, 10.87], [5.194, 3.063, 6.275], [13.808, 1.023, 10.926], [9.543, 7.291, 5.331], [3.949, 6.91, 4.731], [9.852, 11.127, 6.925], [1.681, 12.145, 6.645], [4.994, 13.339, 11.688], [6.837, 11.878, 1.478], [4.779, 5.98, 8.149]], "Si": [[3.176, 3.041, 5.206], [10.981, 3.418, 9.24], [11.845, 5.999, 0.268], [8.416, 7.698, 0.423], [11.803, 10.022, 7.343], [8.963, 4.629, 12.352], [3.017, 6.38, 6.692], [4.238, 9.285, 10.147], [7.403, 6.737, 4.61], [4.951, 2.821, 2.514], [13.32, 4.966, 1.727], [8.159, 1.226, 9.118], [1.174, 11.913, 8.855], [1.702, 0.006, 9.922], [8.006, 4.402, 4.361], [12.801, 12.728, 4.409], [3.685, 6.955, 9.974], [4.349, 7.741, 13.199], [9.282, 4.444, 7.9], [7.946, 8.159, 12.049], [9.546, 5.671, 0.441], [7.389, 10.257, 3.027], [13.808, 13.685, 12.839], [5.859, 13.366, 2.946], [2.869, 12.792, 11.582], [6.398, 2.673, 4.354], [9.349, 6.852, 7.582], [11.084, 3.939, 11.564]]}}, "notes_on_the_results": {"why_null": "Values of youngs_modulus_gpa, bulk_modulus_gpa and shear_modulus_gpa that aren't known to be sound are left out."}, "run_times": ["melt and quench on a learned NEP in LAMMPS, and an anneal on PET-MAD-S 1.6, 6 runs (100 atoms): 1,202 to 1,480 s each on 4 vCPUs (AMD EPYC).", "r²SCAN+rVV10 relaxation in our DFT code, 6 runs (100 atoms): 78 to 180 s each on 8 vCPUs (AMD EPYC, Intel Xeon).", "r²SCAN optical spectrum and HSE06 levels in our DFT code, 6 runs (100 atoms): 82 to 127 s each on 16 vCPUs (AMD EPYC)."]}